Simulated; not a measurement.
{"formula": "C4H8N2O2S", "space_group": "P-1", "property": "band gap", "method": {"name": "HSE06, without phonons or spin–orbit coupling, but for the values that name the coupling", "program": "dft", "known_error": ""}, "notes": ["HSE06's band edges were sought on its k-mesh, at points where the ground state's bands lie at or near their edges, and where its own levels pointed to a narrower gap. So a place that symmetry doesn't fix is usually taken from those bands, and is only rough.", "Coordinates of k are in the reciprocal axes of the conventional cell."], "values": {"band_gap_eV": 3.46, "gap_type": "indirect", "valence_top_at": "near k = (0.25, −0.57, 0.29)", "conduction_bottom_at": "zone-boundary point k = (0.5, −0.5, 0)", "least_direct_gap_eV": 3.51, "least_direct_gap_at": "near k = (0.42, −0.48, 0.22)", "band_gap_with_spin_orbit_eV": 3.46}, "structure": {"cell": {"a": 5.666, "b": 6.828, "c": 8.629, "alpha": 104.63, "beta": 89.87, "gamma": 105.62}, "sites": [["C", "2i", 0.0023, 0.0021, 0.242], ["C", "2i", 0.2615, 0.6082, 0.3803], ["C", "2i", 0.4402, 0.225, 0.9741], ["C", "2i", 0.4812, 0.2535, 0.8201], ["H", "2i", 0.0636, 0.9083, 0.1363], ["H", "2i", 0.0567, 0.8689, 0.783], ["H", "2i", 0.0661, 0.532, 0.3789], ["H", "2i", 0.154, 0.0652, 0.334], ["H", "2i", 0.165, 0.5842, 0.1366], ["H", "2i", 0.2596, 0.1607, 1.0087], ["H", "2i", 0.3116, 0.7554, 0.4755], ["H", "2i", 0.366, 0.5042, 0.4037], ["O", "2i", 0.1572, 0.6438, 0.9314], ["O", "2i", 0.4355, 0.7377, 0.7687], ["N", "2i", 0.3052, 0.6464, 0.2238], ["N", "2i", 0.3798, 0.7164, 0.9049], ["S", "2i", 0.2386, 0.1609, 0.6726]], "relaxed_in": "r²SCAN+rVV10", "starting_structure": "a measured one from the Crystallography Open Database"}, "ground_state": {"method": "r²SCAN+rVV10", "program": "dft", "energy_above_hull_meV_per_atom": 367, "band_gap_eV": 2.69, "magnetic_order": "none"}, "notes_on_the_results": {"notes": ["Spin–orbit coupling doesn't change the gap in r²SCAN on this structure, and so is taken not to change HSE06's.", "The remaining notes are on the crystal's structure and ground state.", "Its volume ends 5% smaller than in the measured structure from which it began. The calculation leaves out thermal and zero-point expansion."]}, "run_times": {"this_property": ["HSE06 single point with band energies (34 atoms, 36 k-points, bands at 9 k-points): 22 s on 16 vCPUs (AMD EPYC).", "r²SCAN single point, 2 runs (34 atoms): 6 s (36 k-points) and 11 s (140 k-points) on 16 vCPUs (AMD EPYC).", "r²SCAN single point with band energies, 3 runs (34 atoms, 36 k-points): from 6 s (bands at 37 k-points) to 10 s (bands at 102 k-points) on 16 vCPUs (AMD EPYC), summing to 24 s.", "r²SCAN+SOC single point with band energies (34 atoms, 36 k-points, with a search for the band edges over many further k-points): 16 s on 16 vCPUs (AMD EPYC).", "Together these used 21 vCPU-minutes.", "Of these, the runs added for a study of the band edges with spin–orbit coupling (methods run: r²SCAN, r²SCAN+SOC) used 15 vCPU-minutes.", "A calculation may also rest on runs that weren't added for it."]}}